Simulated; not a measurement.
{"material": "Sr(111) on MoB(112) (α-MoB structure)", "family": "metal films on borides", "design": {"metal": "Sr(111)", "substrate": "MoB(112)"}, "interface": "Sr(111) on MoB(112) (α-MoB structure)", "metal_structure": "fcc", "model": "A clean film on a clean face, at 0 K. It is strained to a common cell with at least six of its atoms to a layer, and never to a smaller one or a multiple of that, even where the two lattices match, so it usually meets the face at many different sites. The work of adhesion is the work to part them, or twice the metal's surface energy if that is less. The contact angle follows from it by the Young–Dupré equation.", "method": "r²SCAN+rVV10 with PAW at 450 eV, in the DFT code. The learned potential PET-MAD searched for the face's reconstruction and the film's placing, and DFT relaxed the lowest that it found, with the ceramic's lower half held and the film's outer layers rigid. There is no dipole correction. Each material's crystal and surface energy, and an insulator's band edges, were calculated once beforehand, and aren't among this design's timed runs.", "check_against_measurements": {"summary": "The work of adhesion was compared with published wetting, mostly read at second hand (Samsonov 1973, Passerone 2006 and 2007, and others). Nearly all is of liquid drops, whose works were divided by 0.78, the median ratio of the liquids' measured tensions to the calculated surface energies. On 18 pairs, changes were 1.21 J/m² off, against 1.36 for predicting none. All 18 were calculated to wet fully, though 13 were measured at over 90°, perhaps on oxidised faces. Each value is then twice the metal's surface energy, whatever the substrate. With one disputed pair, Cu on TiB₂, the method is no better than predicting no change. The height is unchecked. Those pairs are all on TiB₂, ZrB₂ and HfB₂, so the other borides are unchecked, as are films of Sb, Bi and compounds.", "properties": {"work of adhesion": {"bar": "missed, with an error in a change of 1.21 J/m² where at most 0.45 was allowed, and 55% of signs right where 80% were needed", "least_change_taken_as_resolved": "1.3 J/m²"}}}, "work_of_adhesion_J_per_m2": 0.86, "work_to_part_J_per_m2": 2.13, "work_to_part_before_sides_relax_J_per_m2": 2.27, "work_to_part_by_PET_MAD_J_per_m2": 1.9, "given_back_as_sides_relax_J_per_m2": {"film": 0.09, "ceramic": 0.06}, "contact_angle_degrees": 0, "metal_surface_energy_J_per_m2": 0.43, "ceramic_surface_energy_mean_of_both_faces_J_per_m2": 3.06, "first_layer_above_highest_ceramic_atom_angstrom": 2.32, "first_layer_to_nearest_ceramic_atom": {"Sr–B": {"least_angstrom": 2.66, "mean_angstrom": 2.8, "film_atoms": 7, "film_atoms_near_the_least": 7, "near_means_within_angstrom": 0.35}, "Sr–Mo": {"least_angstrom": 3.12, "mean_angstrom": 3.34, "film_atoms": 7, "film_atoms_near_the_least": 6, "near_means_within_angstrom": 0.35}}, "in_the_top_angstrom_of_a_cell_of_the_bare_face": "4 B and 4 Mo", "area_angstrom2": 115.5, "film_principal_strains": [0.0615, -0.0247], "angle_as_laid_between_film_shortest_in_plane_bond_and_face_shortest_repeat_degrees": 0.0, "k_mesh": [6, 1, 1], "crystals": ["MoB is indexed in I41/amd, with a = 3.111 Å, c = 16.931 Å, as DFT relaxed it. It started from the Crystallography Open Database's entry 9008953, which PET-MAD relaxed first."], "structure_relaxed_by_PET_MAD": {"cell_angstrom": [[4.4, 0.0, 0.0], [0.0, 26.24, 0.0], [0.0, 0.0, 31.188]], "elements": ["B", "B", "B", "B", "B", "B", "Mo", "Mo", "Mo", "Mo", "Mo", "Mo", "Mo", "Mo", "Mo", "Mo", "Mo", "Mo", "B", "B", "B", "B", "B", "B", "B", "B", "B", "B", "B", "B", "Mo", "Mo", "Mo", "Mo", "Mo", "Mo", "Mo", "Mo", "Mo", "Mo", "Mo", "Mo", "B", "B", "B", "B", "B", "B", "B", "B", "B", "B", "B", "B", "Mo", "Mo", "Mo", "Mo", "Mo", "Mo", "Mo", "Mo", "Mo", "Mo", "Mo", "Mo", "B", "B", "B", "B", "B", "B", "B", "B", "B", "B", "B", "B", "Mo", "Mo", "Mo", "Mo", "Mo", "Mo", "Mo", "Mo", "Mo", "Mo", "Mo", "Mo", "B", "B", "B", "B", "B", "B", "Sr", "Sr", "Sr", "Sr", "Sr", "Sr", "Sr", "Sr", "Sr", "Sr", "Sr", "Sr", "Sr", "Sr", "Sr", "Sr", "Sr", "Sr", "Sr", "Sr", "Sr", "Sr", "Sr", "Sr", "Sr", "Sr", "Sr", "Sr"], "positions_angstrom": [[3.287, 6.449, 5.5], [3.287, 15.196, 5.5], [3.287, 23.943, 5.5], [0.013, 2.076, 5.5], [0.013, 10.822, 5.5], [0.013, 19.569, 5.5], [2.21, 2.667, 5.799], [2.21, 11.414, 5.799], [2.21, 20.16, 5.799], [1.09, 7.04, 5.798], [1.09, 15.786, 5.798], [1.09, 24.533, 5.798], [3.294, 0.04, 6.126], [3.294, 8.787, 6.126], [3.294, 17.534, 6.126], [0.007, 4.414, 6.125], [0.007, 13.161, 6.125], [0.007, 21.907, 6.125], [2.228, 5.077, 5.868], [2.228, 13.824, 5.868], [2.228, 22.57, 5.868], [1.072, 0.704, 5.869], [1.072, 9.451, 5.869], [1.072, 18.198, 5.869], [1.094, 5.819, 7.602], [1.094, 14.566, 7.602], [1.094, 23.313, 7.602], [2.205, 1.445, 7.602], [2.205, 10.192, 7.602], [2.205, 18.939, 7.602], [0.027, 2.12, 7.812], [0.027, 10.866, 7.812], [0.027, 19.613, 7.812], [3.273, 6.493, 7.812], [3.273, 15.239, 7.812], [3.273, 23.986, 7.812], [1.1, 8.232, 8.207], [1.1, 16.979, 8.207], [1.1, 25.726, 8.207], [2.2, 3.859, 8.207], [2.2, 12.606, 8.207], [2.2, 21.352, 8.207], [0.0, 4.54, 8.384], [0.0, 13.287, 8.384], [0.0, 22.033, 8.384], [3.3, 0.167, 8.384], [3.3, 8.913, 8.384], [3.3, 17.66, 8.384], [3.295, 5.261, 9.754], [3.287, 14.008, 9.758], [3.287, 22.754, 9.774], [-0.003, 0.88, 9.754], [0.011, 9.637, 9.756], [0.011, 18.382, 9.764], [2.206, 1.583, 9.934], [2.219, 10.328, 9.933], [2.219, 19.076, 9.938], [1.093, 5.955, 9.929], [1.081, 14.699, 9.935], [1.079, 23.447, 9.945], [3.279, 7.684, 10.319], [3.276, 16.426, 10.309], [3.26, 25.163, 10.335], [0.021, 3.31, 10.329], [0.022, 12.055, 10.317], [0.028, 20.797, 10.31], [2.201, 4.0, 10.532], [2.202, 12.736, 10.514], [2.211, 21.485, 10.505], [1.097, 8.364, 10.509], [1.095, 17.116, 10.518], [1.081, 25.845, 10.504], [1.086, 4.744, 12.106], [1.054, 13.48, 12.153], [1.054, 22.257, 12.313], [2.212, 0.399, 12.312], [2.248, 9.126, 12.162], [2.242, 17.848, 12.171], [0.012, 1.046, 11.959], [0.038, 9.791, 11.993], [0.031, 18.535, 12.02], [3.307, 5.433, 11.981], [3.268, 14.156, 12.0], [3.264, 22.9, 12.028], [1.081, 7.172, 12.329], [1.078, 15.877, 12.332], [1.052, 24.651, 12.369], [2.224, 2.764, 12.361], [2.22, 11.522, 12.339], [2.222, 20.254, 12.334], [0.034, 3.394, 12.691], [0.012, 12.094, 12.614], [0.01, 20.856, 12.56], [3.278, 7.736, 12.638], [3.292, 16.46, 12.572], [3.271, 25.261, 12.652], [7.153, 9.29, 14.918], [6.024, 5.09, 14.831], [4.4, 27.746, 14.988], [7.037, 17.362, 14.98], [5.119, 13.375, 14.928], [7.036, 24.339, 15.232], [4.821, 21.005, 15.156], [5.561, 10.694, 18.662], [8.314, 6.861, 18.539], [6.438, 29.326, 18.677], [5.017, 18.184, 18.739], [7.492, 14.449, 18.695], [4.567, 25.607, 18.783], [6.992, 21.892, 18.794], [7.99, 11.83, 22.186], [6.104, 8.081, 22.186], [4.219, 4.332, 22.186], [7.362, 19.327, 22.186], [5.476, 15.578, 22.186], [6.733, 26.824, 22.186], [4.847, 23.075, 22.186], [8.2, 9.331, 25.688], [6.314, 5.582, 25.688], [4.428, 28.074, 25.688], [7.571, 16.828, 25.688], [5.685, 13.079, 25.688], [6.942, 24.325, 25.688], [5.057, 20.576, 25.688]]}, "structure_relaxed_by_DFT": {"cell_angstrom": [[4.4, 0.0, 0.0], [0.0, 26.24, 0.0], [0.0, 0.0, 31.188]], "elements": ["B", "B", "B", "B", "B", "B", "Mo", "Mo", "Mo", "Mo", "Mo", "Mo", "Mo", "Mo", "Mo", "Mo", "Mo", "Mo", "B", "B", "B", "B", "B", "B", "B", "B", "B", "B", "B", "B", "Mo", "Mo", "Mo", "Mo", "Mo", "Mo", "Mo", "Mo", "Mo", "Mo", "Mo", "Mo", "B", "B", "B", "B", "B", "B", "B", "B", "B", "B", "B", "B", "Mo", "Mo", "Mo", "Mo", "Mo", "Mo", "Mo", "Mo", "Mo", "Mo", "Mo", "Mo", "B", "B", "B", "B", "B", "B", "B", "B", "B", "B", "B", "B", "Mo", "Mo", "Mo", "Mo", "Mo", "Mo", "Mo", "Mo", "Mo", "Mo", "Mo", "Mo", "B", "B", "B", "B", "B", "B", "Sr", "Sr", "Sr", "Sr", "Sr", "Sr", "Sr", "Sr", "Sr", "Sr", "Sr", "Sr", "Sr", "Sr", "Sr", "Sr", "Sr", "Sr", "Sr", "Sr", "Sr", "Sr", "Sr", "Sr", "Sr", "Sr", "Sr", "Sr"], "positions_angstrom": [[3.287, 6.449, 5.5], [3.287, 15.196, 5.5], [3.287, 23.943, 5.5], [0.013, 2.076, 5.5], [0.013, 10.822, 5.5], [0.013, 19.569, 5.5], [2.21, 2.667, 5.799], [2.21, 11.414, 5.799], [2.21, 20.16, 5.799], [1.09, 7.04, 5.798], [1.09, 15.786, 5.798], [1.09, 24.533, 5.798], [3.294, 0.04, 6.126], [3.294, 8.787, 6.126], [3.294, 17.534, 6.126], [0.007, 4.414, 6.125], [0.007, 13.161, 6.125], [0.007, 21.907, 6.125], [2.228, 5.077, 5.868], [2.228, 13.824, 5.868], [2.228, 22.57, 5.868], [1.072, 0.704, 5.869], [1.072, 9.451, 5.869], [1.072, 18.198, 5.869], [1.094, 5.819, 7.602], [1.094, 14.566, 7.602], [1.094, 23.313, 7.602], [2.205, 1.445, 7.602], [2.205, 10.192, 7.602], [2.205, 18.939, 7.602], [0.027, 2.12, 7.812], [0.027, 10.866, 7.812], [0.027, 19.613, 7.812], [3.273, 6.493, 7.812], [3.273, 15.239, 7.812], [3.273, 23.986, 7.812], [1.1, 8.232, 8.207], [1.1, 16.979, 8.207], [1.1, 25.726, 8.207], [2.2, 3.859, 8.207], [2.2, 12.606, 8.207], [2.2, 21.352, 8.207], [0.0, 4.54, 8.384], [0.0, 13.287, 8.384], [0.0, 22.033, 8.384], [3.3, 0.167, 8.384], [3.3, 8.913, 8.384], [3.3, 17.66, 8.384], [3.294, 5.258, 9.753], [3.282, 14.011, 9.76], [3.282, 22.759, 9.78], [0.007, 0.887, 9.759], [0.016, 9.636, 9.755], [0.018, 18.387, 9.769], [2.216, 1.58, 9.904], [2.225, 10.325, 9.913], [2.227, 19.071, 9.918], [1.089, 5.948, 9.907], [1.073, 14.697, 9.917], [1.072, 23.444, 9.91], [3.281, 7.679, 10.303], [3.278, 16.425, 10.296], [3.257, 25.167, 10.312], [0.03, 3.304, 10.329], [0.017, 12.053, 10.302], [0.031, 20.798, 10.296], [2.203, 3.985, 10.528], [2.184, 12.734, 10.518], [2.194, 21.478, 10.507], [1.113, 8.355, 10.509], [1.114, 17.114, 10.521], [1.095, 25.839, 10.492], [1.106, 4.698, 12.054], [1.072, 13.418, 12.075], [1.069, 22.21, 12.277], [2.207, 0.36, 12.303], [2.23, 9.063, 12.086], [2.223, 17.796, 12.099], [-0.0, 1.013, 11.957], [0.017, 9.763, 11.984], [0.01, 18.505, 12.012], [3.322, 5.411, 11.977], [3.286, 14.128, 11.997], [3.281, 22.872, 12.017], [1.081, 7.141, 12.329], [1.09, 15.842, 12.329], [1.059, 24.627, 12.357], [2.228, 2.746, 12.375], [2.205, 11.481, 12.333], [2.208, 20.234, 12.352], [0.047, 3.382, 12.682], [0.002, 12.069, 12.61], [0.004, 20.832, 12.544], [3.278, 7.705, 12.628], [3.298, 16.44, 12.572], [3.264, 25.235, 12.619], [7.149, 9.284, 14.899], [5.834, 5.143, 14.847], [4.368, 27.812, 15.029], [6.946, 17.455, 14.968], [5.221, 13.428, 14.907], [7.028, 24.324, 15.216], [4.795, 20.984, 15.17], [5.578, 10.721, 18.622], [8.286, 6.887, 18.533], [6.522, 29.301, 18.59], [5.006, 18.178, 18.69], [7.51, 14.468, 18.627], [4.617, 25.566, 18.711], [6.992, 21.86, 18.752], [8.003, 11.852, 22.15], [6.118, 8.104, 22.15], [4.232, 4.355, 22.15], [7.375, 19.349, 22.15], [5.489, 15.601, 22.15], [6.746, 26.847, 22.15], [4.86, 23.098, 22.15], [8.213, 9.353, 25.652], [6.327, 5.605, 25.652], [4.441, 28.096, 25.652], [7.584, 16.85, 25.652], [5.698, 13.102, 25.652], [6.956, 24.348, 25.652], [5.07, 20.599, 25.652]]}, "work_of_adhesion_is_capped": "The calculated work to part is larger than the metal's own work of cohesion, so the work of adhesion is the latter. The work to part is the interface's, and a margin of under about 0.1 J/m² doesn't settle which would break first.", "run_times": ["search of a film's placings with PET-MAD (124 atoms): 140 s on 16 vCPUs (AMD EPYC).", "r²SCAN+rVV10 relaxation of a slab, 5 runs (28 to 124 atoms): 34 to 413 s each on 16 vCPUs (AMD EPYC, Intel Xeon)."]}